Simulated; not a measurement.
{"formula": "CuZn2InS4", "space_group": "I-42m", "property": "quasiparticle band gap", "method": {"name": "G₀W₀ from r²SCAN with the DFT code's correction for the incomplete basis, without phonons or spin–orbit coupling, but for the values that name the coupling", "program": "The DFT code, with the basis correction from", "known_error": "In our tests on 40 compounds of Cu, G₀W₀ from r²SCAN with the basis correction and the self-energy's diagonal alone missed 26 measured band gaps by 0.3 eV on average (by 14% in the median) and by 0.8 at worst, and was too wide in 6 and too narrow in 20. It lay from 0.19 eV below to 0.78 eV above the 14 measured optical gaps, which excitons can lower, and differed from them by 7% in the median. Spin–orbit coupling was included in those tests."}, "notes": ["For the gap with spin–orbit coupling, each band edge is moved as the coupling moves it in r²SCAN.", "Excitons absorb light below this gap: by some tens of meV in a covalent semiconductor, by up to several tenths of an eV in an oxide, and by 1 to 4 eV where molecular ions or separate groups, such as NO₂⁻ or VO₄³⁻, hold them."], "values": {"band_gap_eV": 2.1, "gap_type": "direct", "valence_top_at": "Γ", "conduction_bottom_at": "Γ", "least_direct_gap_eV": 2.1, "numerical_error_eV": 0.25, "quasiparticle_weight_at_valence_top": 0.71, "quasiparticle_weight_at_conduction_bottom": 0.8, "gap_between_the_same_states_in_r²SCAN_eV": 1.19, "gap_between_the_same_states_with_bare_exchange_eV": 10.2, "band_gap_with_spin_orbit_eV": 2.08, "least_direct_gap_with_spin_orbit_eV": 2.08}, "structure": {"cell": {"a": 5.454, "c": 10.958}, "sites": [["Cu", "2a", 0, 0, 0], ["Zn", "4d", 0, 0.5, 0.25], ["In", "2b", 0, 0, 0.5], ["S", "8i", 0.2362, 0.2362, 0.1286]], "relaxed_in": "r²SCAN", "starting_structure": "a calculated one from the Materials Project"}, "ground_state": {"method": "r²SCAN", "program": "dft", "energy_above_hull_meV_per_atom": 5, "band_gap_eV": 1.19, "magnetic_order": "none"}, "notes_on_the_results": {"notes": ["On 75 k-points, with the screening and the empty bands cut off at 100 eV, G₀W₀'s gap is an unconverged 1.66 eV between the final edge states. Extrapolating the mesh, from 32 and 75 points, changes that by +0.03 eV. The DFT code's own correction for the incomplete basis, taken from two further runs on that finer mesh, one without it and one with it and with the program's own choice of bands and screening cutoff, changes it by +0.41 eV. The numerical error is about ±0.25 eV, mostly from the basis. The basis's share of that error isn't measured for this crystal, but is taken as 40% of the correction, and at least 0.25 eV.", "The compact d levels of Cu and Zn converge very slowly with the basis in GW, so where they form a band edge, the gap rests on the DFT code's correction for that basis, and may be off by a few tenths of an eV. Its accuracy isn't established for Zn, where the error may be larger.", "Spin–orbit coupling changes r²SCAN's gap by under 0.02 eV.", "As is usual, this G₀W₀ takes only the self-energy's diagonal, and linearises the quasiparticle equation. The weights Z are from the runs without the basis correction.", "The DFT code gives the quasiparticle levels and their correction for the basis, and our own scripts extrapolate them in k-points and interpolate them onto a denser mesh of k-points."]}, "run_times": {"this_property": ["G₀W₀@r²SCAN quasiparticle energies with their ground state (8 atoms, 32 k-points, 410 bands, 100 eV screening cutoff): 27 s on 4 vCPUs (AMD EPYC).", "G₀W₀@r²SCAN quasiparticle energies with their ground state (8 atoms, 75 k-points, 410 bands, 100 eV screening cutoff): 14 s on 16 vCPUs (AMD EPYC).", "r²SCAN single point with band energies (8 atoms, 75 k-points, bands at 16 k-points): 9 s on 4 vCPUs (AMD EPYC).", "G₀W₀@r²SCAN quasiparticle energies without the basis correction, with their ground state (8 atoms, 75 k-points, 410 bands, 100 eV screening cutoff): 54 s on 4 vCPUs (Intel Xeon).", "G₀W₀@r²SCAN quasiparticle energies with the basis correction, with their ground state (8 atoms, 75 k-points, 253 bands, 100 eV screening cutoff): 59 s on 4 vCPUs (Intel Xeon).", "r²SCAN+SOC single point with band energies (8 atoms, 75 k-points, with a search for the band edges over many further k-points): 18 s on 16 vCPUs (AMD EPYC).", "Together these used 18 vCPU-minutes."]}}